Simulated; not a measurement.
{"formula": "Al2BiP", "space_group": "I-42d", "property": "electronic permittivity and Born charges", "method": {"name": "HSE06 perturbation theory, with the ions held, on the structure from r²SCAN+rVV10", "program": "dft", "known_error": "In our tests of HSE06 on 19 crystals without moments, the electronic permittivity was typically 2% from the measured one, and at worst 35% too low."}, "notes": ["Those differ slightly, which adds to the error of any difference between the runs, and can by itself fail a check.", "The indices and the reflectance, at normal incidence, hold well below the gap and above the vibrations, and the polarisability is by Clausius and Mossotti's relation. A single permittivity is a mean over directions, and the single index and the reflectance follow from the mean electronic permittivity. The principal indices are listed lowest first, and the birefringence is their spread.", "Tensors have x along a and y in the plane of a and b, and a Born tensor is that of the atom at its site's listed position, with a row for each direction of the field.", "The structure's stability wasn't tested in HSE06.", "The values leave out spin–orbit coupling.", "The remaining notes are on the crystal's structure and ground state.", "Without spin–orbit coupling, the gap in r²SCAN+rVV10 of a compound of Pb, Bi or Po can be far wider than the real one, as it is in PbTe and Bi₂Te₃.", "With spin–orbit coupling a gap in r²SCAN+rVV10 is usually too narrow, so it needn't be nearer the real one than the gap without."], "caution": "Some of these results are doubtful; see the notes after them.", "structure": {"cell": {"a": 5.901, "c": 11.65}, "sites": [["Al", "8d", 0.297, 0.25, 0.125], ["Bi", "4a", 0, 0, 0], ["P", "4b", 0, 0, 0.5]], "relaxed_in": "r²SCAN+rVV10", "starting_structure": "a calculated one from the Alexandria database"}, "values": {"electronic_permittivity": 10.4, "refractive_index": 3.22, "principal_refractive_indices": [3.221, 3.221, 3.223], "birefringence": 0.002, "reflectance_below_the_gap": 0.277, "electronic_polarisability_Å3_per_formula_unit": 18.3, "electronic_permittivity_tensor": [[10.4, 0, 0], [0, 10.4, 0], [0, 0, 10.4]], "born_charges_e": [{"site": "Al", "mean": 2.1, "tensor": [[2.18, 0, 0], [0, 2.12, -0.01], [0, 0.1, 2.01]]}, {"site": "Bi", "mean": -1.33, "tensor": [[-1.46, -0.06, 0], [0.06, -1.46, 0], [0, 0, -1.07]]}, {"site": "P", "mean": -2.87, "tensor": [[-2.83, -0.06, 0], [0.06, -2.83, 0], [0, 0, -2.95]]}]}, "ground_state": {"method": "r²SCAN+rVV10", "program": "dft", "energy_above_hull_meV_per_atom": 66, "magnetic_order": "none"}, "notes_on_the_results": {"notes": ["The field's k-mesh was a little too coarse. So HSE06's response is corrected by two thirds of the change that r²SCAN shows from that mesh to a converged one, since HSE06's electronic permittivity changed by about that share in our tests. Uncorrected, the mean electronic permittivity is 10.22.", "Where the gap without exact exchange is narrow or closed, as it is here, HSE06's electronic permittivity can be far off."]}, "run_times": {"this_property": ["HSE06 single point (8 atoms, 36 k-points): 12 s on 16 vCPUs (AMD EPYC).", "HSE06 DFPT permittivity and Born charges with their ground state (8 atoms, 36 k-points): 9.1 min on 16 vCPUs (AMD EPYC).", "HSE06 DFPT permittivity and Born charges with their ground state (8 atoms, 147 k-points): 30 min on 32 vCPUs (AMD EPYC).", "r²SCAN DFPT permittivity and Born charges with their ground state (8 atoms, 36 k-points): 60 s on 4 vCPUs (AMD EPYC).", "r²SCAN DFPT permittivity and Born charges with their ground state (8 atoms, 147 k-points): 73 s on 16 vCPUs (AMD EPYC).", "r²SCAN DFPT permittivity and Born charges with their ground state (8 atoms, 147 k-points, 9×9×9 k-mesh for the density and further k-points of its own for the field's response): 3.2 min on 4 vCPUs (Intel Xeon Platinum 8259CL).", "Together these used 19 vCPU-hours."]}}